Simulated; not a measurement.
{"formula": "Y2Sc4Ni3C3", "space_group": "C2/c", "property": "electric field gradients and quadrupole couplings", "method": {"name": "r²SCAN", "program": "our DFT code", "known_error": "In our tests on 74 crystals, 83 quadrupole couplings of various elements lay typically 10% from the measured ones, and within 25% four times in five, though small ones can be far off."}, "notes": ["The gradients are for atoms at rest. Vzz is the tensor's principal value of largest size. A coupling is the size of eQVzz/h, for the isotope's tabulated quadrupole moment Q (Stone, IAEA, INDC(NDS)-0833, 2021). A site's number counts its element's sites in the structure's order."], "caution": "Some of these results are doubtful; see the notes after them.", "values": {"sites": {"Y": {"Vzz_1e21_V_per_m2": 1.62, "asymmetry": 0.03}, "Sc1": {"Vzz_1e21_V_per_m2": 0.42, "asymmetry": 0.83, "Vzz_axis": "at 57° to its shortest bond (to C)", "isotope": "45Sc", "quadrupole_coupling_size_MHz": 2.21, "highest_NQR_line_MHz": 0.44}, "Sc2": {"Vzz_1e21_V_per_m2": 0.42, "asymmetry": 0.72, "Vzz_axis": "at 54° to its shortest bond (to C)", "isotope": "45Sc", "quadrupole_coupling_size_MHz": 2.26, "highest_NQR_line_MHz": 0.457}, "Ni1": {"Vzz_1e21_V_per_m2": 6.84, "asymmetry": 0.32, "isotope": "61Ni", "quadrupole_coupling_size_MHz": 26.8, "highest_NQR_line_MHz": 13.6}, "Ni2": {"Vzz_1e21_V_per_m2": 7.19, "asymmetry": 0.33, "isotope": "61Ni", "quadrupole_coupling_size_MHz": 28.2, "highest_NQR_line_MHz": 14.3}, "C1": {"Vzz_1e21_V_per_m2": 1.05, "asymmetry": 0.49}, "C2": {"Vzz_1e21_V_per_m2": 1.22, "asymmetry": 0.29}}}, "structure": {"cell": {"a": 10.068, "b": 5.813, "c": 13.448, "beta": 105.17}, "sites": [["Y", "8f", 0.0413, 0.0817, 0.8836], ["Sc", "8f", 0.1148, 0.412, 0.0908], ["Sc", "8f", 0.22, 0.4194, 0.4092], ["Ni", "4e", 0, 0.4107, 0.25], ["Ni", "8f", 0.2497, 0.1655, 0.2503], ["C", "4c", 0.25, 0.25, 0], ["C", "8f", 0.0851, 0.2542, 0.5007]], "relaxed_in": "r²SCAN", "starting_structure": "a calculated one from the Open Quantum Materials Database"}, "ground_state": {"method": "r²SCAN", "program": "our DFT code", "energy_above_hull_meV_per_atom": 98, "magnetic_order": "none"}, "notes_on_the_results": {"notes": ["The gradient at Ni1 and Ni2 is less sure than the known error says. In our repeats of gradients over 0.3 × 10²¹ V/m² that passed our other checks, our DFT code's and VASP's sizes differed by over a quarter at 17 of 48 sites of Ni and 12 of 44 of Ir, against 4% of all others.", "At Y, Ni1, Ni2, C1 and C2, a coarser mesh of k-points may change the gradient by up to a quarter, or by 0.04 × 10²¹ V/m² where it is small.", "Where the asymmetry is near 1, Vzz's sign and axis say little."]}, "run_times": {"this_property": ["Our DFT code, r²SCAN single point with electric field gradients, 2 runs (24 atoms): 50 s (240 k-points) and 77 s (540 k-points) on 16 vCPUs (Intel Xeon)."]}}